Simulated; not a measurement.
{"material": "amorphous SiO₂/largely crystalline HfO₂ with an oxide layer of 75% Lu and 25% V", "family": "dipole layers between amorphous silica and largely crystalline hafnia", "design": {"dopant": "Lu", "codopant": "V", "share": 25}, "added_cations_1e14_per_cm2": {"Lu": 5.44, "V": 1.81}, "method": "Learned potentials made this structure. NEP89 quenched the two films, and PET-MAD relaxed them, and then, with every mass set to 25 u, melted the middle of the stack at 5000 K, held it at 3200 K for 4.5 ps, cooled it to 1400 K in 9 ps and then to 100 K, and relaxed it. r²SCAN at 500 eV (PAW, Γ point, dipole correction) then relaxed it for up to 12 steps, towards 0.12 eV/Å. Atoms tagged 0 stayed where the potentials put them, and those tagged 2 moved as one body. The undoped stacks' and crystalline oxides' values were calculated beforehand in the DFT code, with the same PAW files. A threshold shift is the vacuum step of a blank, which is the same stack with a layer of HfO₂, less this stack's.", "check_against_measurements": "This method missed its check: for six elements, differences between mean shifts were 0.32 V off, where 0.25 was allowed and predicting no change gives 0.44. That supports a large change's direction, and not its size. The other quantities are unchecked. No measured shift was compared for Lu. No measured shift was compared for V.", "limits": "There is no silicon channel, gate metal or fixed charge, and the layer was put at the interface by hand. The potentials have no explicit long-range electrostatics. PET-MAD's energies favour large dipoles more than r²SCAN's do, so it probably exaggerates differences between layers. The slab's free faces can set its gap. The melt's height is fixed by an assumed volume for each oxide, which the added thickness mostly repeats.", "note": "This is one small glass. Its step scatters from glass to glass by 0.6 to 1.2 V, depending on the layer, so only the mean of many is a prediction. A state's shares are as the DFT code divides it among the atoms, and another division would give other shares.", "zero_of_the_shifts": "The blank only adds HfO₂ to HfO₂, which should shift nothing, yet its vacuum step lies 0.26 ± 0.05 V from that of the stack with no layer, for an unknown cause. So the zero of these shifts is unsure by about that much, and those from the blank were mostly more negative than the measured ones. This layer's mean shift is negative from the blank and positive from the stack with no layer, so the calculation doesn't show which way it moves a threshold.", "threshold_shift_of_all_cells_V": {"mean": -0.107, "standard_error": 0.081, "cells": 127, "mean_from_the_stack_with_no_layer": 0.166}, "r2SCAN": {"vacuum_step_hafnia_less_silica_eV": -1.558, "slab_gap_eV": 1.513, "highest_filled_state_shares": {"O": 0.9, "Si": 0.03, "Hf": 0.0, "Lu": 0.07, "V": 0.0}, "lowest_empty_state_shares": {"O": 0.25, "Si": 0.02, "Hf": 0.01, "Lu": 0.0, "V": 0.73}, "threshold_shift_V": -0.03, "largest_force_left_eV_per_angstrom": 0.78, "dopants": {"Lu": {"effective_coordination_number": 4.75, "oxygen_bond_angstrom": 2.179, "share_of_its_oxygens_on_Si": 0.59, "share_of_its_oxygens_on_Hf": 0.37}, "V": {"effective_coordination_number": 3.93, "oxygen_bond_angstrom": 1.738, "share_of_its_oxygens_on_Si": 0.56, "share_of_its_oxygens_on_Hf": 0.44}}, "Si_O_Si_bridges": 39, "oxygens_on_one_Si": 18, "O_O_bonds": 0}, "structure_from_the_learned_potentials": {"cell_angstrom": [10.5, 10.5, 29.0], "elements": "O Si O O Si O O O O O O O Si Si O O Si Si O O Si O O O O O O Si Si O Si Si O Si Si Si O Si O O O Si Si O O O O O Si Si O O Si Si O O O O O O Si O O O O Si O O O O Si O O O O Hf O O Hf O O O O O O O Hf O O O O O O Hf O O O O Hf O O O Hf Hf O O Hf Hf O O O O O O O O Hf O Hf O Hf Hf O Hf O Hf O Hf O Hf Hf O Hf O O Hf O Hf Hf O O Hf O Hf O O O O O Lu Lu V O O O Lu Lu O O Lu O V O O Lu O", "tags": "1110101000100111000001001001111110110001010111110001001000010100101100101222221122111122212121221122121111222111111212221222212121112121222112111111111111111111111111", "positions_angstrom": [[2.097, 4.465, 10.031], [4.669, 9.38, 11.767], [0.599, 3.032, 11.792], [10.174, 3.996, 5.114], [4.336, 1.777, 10.984], [6.128, 1.006, 5.592], [5.751, 1.59, 10.2], [4.032, 7.667, 8.216], [0.287, 7.834, 7.43], [8.171, 8.088, 7.78], [0.518, 9.053, 12.255], [9.475, 1.37, 5.506], [5.433, 10.312, 6.487], [2.578, 3.362, 8.89], [9.94, 8.613, 9.754], [6.254, 9.194, 12.287], [9.619, 8.668, 8.18], [2.504, 10.096, 6.748], [2.319, 4.42, 5.493], [2.261, 8.677, 5.946], [0.765, 8.012, 5.886], [6.968, 6.864, 9.889], [1.303, 0.606, 6.375], [10.314, 9.224, 5.275], [2.435, 2.643, 18.725], [5.412, 8.695, 6.169], [7.575, 3.194, 5.416], [0.717, 4.371, 10.829], [6.15, 4.348, 14.388], [1.327, 2.588, 8.296], [6.716, 9.389, 13.913], [8.731, 2.639, 15.273], [10.036, 3.98, 9.727], [4.936, 7.294, 6.912], [10.04, 5.977, 13.012], [0.201, 3.061, 13.385], [6.409, 2.52, 7.719], [6.594, 1.3, 8.78], [6.242, 6.45, 7.359], [4.097, 0.406, 11.847], [8.523, 5.543, 8.338], [0.689, 9.227, 10.648], [10.264, 0.127, 6.159], [8.111, 1.224, 9.26], [10.043, 3.286, 15.905], [2.674, 0.798, 16.763], [9.927, 4.439, 13.567], [6.391, 7.842, 14.433], [9.132, 2.937, 5.823], [0.816, 5.0, 5.747], [6.099, 10.469, 7.969], [2.053, 8.336, 10.259], [6.217, 2.586, 6.093], [9.75, 4.507, 8.212], [6.1, 5.06, 12.976], [9.269, 3.171, 7.427], [0.504, 5.069, 7.345], [4.152, 6.164, 6.035], [0.719, 6.55, 5.182], [4.571, 9.089, 10.168], [3.755, 4.588, 6.266], [5.816, 10.472, 14.661], [2.544, 9.824, 8.34], [3.454, 4.271, 7.829], [7.935, 1.599, 16.265], [7.463, 6.754, 8.351], [3.408, 2.261, 9.764], [3.91, 8.266, 12.601], [3.888, 0.28, 6.346], [4.923, 3.544, 5.767], [3.3, 8.688, 9.248], [9.679, 10.195, 7.622], [0.01, 9.27, 18.18], [2.774, 2.426, 21.866], [0.048, 2.417, 22.06], [4.178, 7.667, 22.356], [2.806, 0.668, 23.817], [8.057, 0.669, 23.817], [3.302, 7.317, 18.432], [2.236, 7.659, 16.777], [0.042, 5.914, 22.065], [8.052, 4.168, 23.831], [0.437, 5.738, 11.602], [5.0, 7.856, 16.879], [5.23, 10.352, 17.862], [7.806, 9.501, 18.039], [9.424, 4.164, 22.356], [2.802, 4.166, 23.826], [0.367, 0.662, 23.875], [9.817, 7.738, 20.267], [2.765, 5.911, 21.869], [1.822, 7.559, 19.917], [8.015, 5.912, 21.87], [5.942, 5.957, 19.95], [8.024, 2.428, 21.87], [0.048, 9.412, 22.057], [1.529, 9.408, 14.713], [2.718, 9.412, 18.558], [1.515, 2.416, 23.448], [8.054, 7.665, 23.821], [0.034, 2.261, 18.212], [5.613, 7.672, 23.886], [3.517, 0.803, 18.708], [8.788, 7.738, 18.437], [9.973, 0.646, 20.224], [7.08, 4.298, 19.67], [4.178, 4.168, 22.355], [6.766, 2.42, 23.453], [5.294, 9.416, 22.064], [2.284, 5.451, 18.672], [4.836, 0.7, 20.272], [8.286, 9.621, 14.021], [4.858, 5.786, 18.26], [10.462, 4.122, 20.344], [4.535, 4.105, 20.25], [0.363, 7.665, 23.881], [1.238, 2.366, 16.582], [5.618, 0.668, 23.878], [9.43, 7.663, 22.353], [5.61, 4.168, 23.884], [6.332, 9.738, 19.4], [4.183, 0.67, 22.352], [2.802, 7.665, 23.823], [6.762, 5.917, 23.456], [5.299, 2.421, 22.063], [6.136, 2.631, 19.975], [5.291, 5.92, 22.069], [1.004, 9.364, 20.026], [2.772, 9.415, 21.867], [0.569, 5.942, 19.733], [1.566, 9.517, 16.707], [9.941, 6.155, 18.195], [1.514, 9.412, 23.448], [5.728, 5.382, 15.592], [8.024, 9.415, 21.868], [0.803, 2.286, 20.025], [0.36, 4.164, 23.882], [9.434, 0.664, 22.35], [6.764, 9.417, 23.45], [2.005, 0.629, 20.119], [7.095, 7.599, 19.563], [1.51, 5.912, 23.452], [0.094, 0.537, 16.124], [3.695, 4.111, 18.067], [4.561, 7.62, 20.166], [7.614, 7.028, 16.837], [2.867, 3.612, 16.287], [3.141, 4.884, 13.657], [8.643, 6.6, 12.618], [6.766, 6.806, 11.964], [10.2, 10.272, 13.988], [6.149, 7.054, 16.015], [7.55, 3.605, 14.745], [7.29, 1.056, 19.405], [0.452, 6.759, 14.032], [9.103, 0.681, 18.04], [10.16, 1.575, 9.183], [9.539, 1.94, 13.845], [0.708, 0.292, 10.361], [5.794, 1.248, 16.259], [5.026, 3.095, 14.669], [3.381, 3.346, 13.854], [3.921, 2.818, 12.251], [1.604, 2.626, 14.165], [1.984, 7.933, 13.376], [5.076, 2.498, 18.122]]}, "structure_after_r2SCAN": {"cell_angstrom": [10.5, 10.5, 29.0], "elements": "O Si O O Si O O O O O O O Si Si O O Si Si O O Si O O O O O O Si Si O Si Si O Si Si Si O Si O O O Si Si O O O O O Si Si O O Si Si O O O O O O Si O O O O Si O O O O Si O O O O Hf O O Hf O O O O O O O Hf O O O O O O Hf O O O O Hf O O O Hf Hf O O Hf Hf O O O O O O O O Hf O Hf O Hf Hf O Hf O Hf O Hf O Hf Hf O Hf O O Hf O Hf Hf O O Hf O Hf O O O O O Lu Lu V O O O Lu Lu O O Lu O V O O Lu O", "tags": "1110101000100111000001001001111110110001010111110001001000010100101100101222221122111122212121221122121111222111111212221222212121112121222112111111111111111111111111", "positions_angstrom": [[2.194, 4.509, 9.947], [4.719, 9.431, 11.693], [0.723, 3.001, 11.568], [10.174, 3.996, 5.114], [4.39, 1.819, 10.988], [6.128, 1.006, 5.592], [5.802, 1.625, 10.206], [4.032, 7.667, 8.216], [0.287, 7.834, 7.43], [8.171, 8.088, 7.78], [0.634, 8.466, 12.255], [9.475, 1.37, 5.506], [5.433, 10.312, 6.487], [2.61, 3.328, 8.884], [9.938, 8.579, 9.751], [6.378, 9.283, 11.95], [9.619, 8.668, 8.18], [2.504, 10.096, 6.748], [2.319, 4.42, 5.493], [2.261, 8.677, 5.946], [0.765, 8.012, 5.886], [6.95, 6.926, 9.846], [1.303, 0.606, 6.375], [10.314, 9.224, 5.275], [2.742, 2.719, 18.133], [5.412, 8.695, 6.169], [7.575, 3.194, 5.416], [0.817, 4.437, 10.729], [6.405, 4.356, 14.041], [1.298, 2.509, 8.457], [7.045, 9.565, 13.457], [8.997, 2.611, 14.907], [10.053, 4.077, 9.736], [4.936, 7.294, 6.912], [10.191, 6.08, 12.89], [0.297, 3.153, 13.151], [6.409, 2.52, 7.719], [6.594, 1.3, 8.78], [6.242, 6.45, 7.359], [4.161, 0.466, 11.882], [8.523, 5.543, 8.338], [0.693, 8.939, 10.75], [10.264, 0.127, 6.159], [8.135, 1.237, 9.268], [10.289, 3.375, 15.452], [3.008, 0.909, 16.208], [9.891, 4.468, 13.181], [6.693, 8.05, 14.115], [9.132, 2.937, 5.823], [0.816, 5.0, 5.747], [6.099, 10.469, 7.969], [2.05, 8.236, 10.146], [6.217, 2.586, 6.093], [9.75, 4.507, 8.212], [6.378, 4.964, 12.599], [9.269, 3.171, 7.427], [0.504, 5.069, 7.345], [4.152, 6.164, 6.035], [0.719, 6.55, 5.182], [4.514, 9.217, 10.103], [3.755, 4.588, 6.266], [6.18, 10.677, 14.179], [2.544, 9.824, 8.34], [3.454, 4.271, 7.829], [8.309, 1.542, 15.913], [7.463, 6.754, 8.351], [3.449, 2.229, 9.746], [4.098, 8.227, 12.534], [3.888, 0.28, 6.346], [4.923, 3.544, 5.767], [3.292, 8.683, 9.215], [9.679, 10.195, 7.622], [0.419, 9.243, 17.585], [3.197, 2.422, 21.257], [0.472, 2.414, 21.452], [4.601, 7.663, 21.747], [3.23, 0.665, 23.208], [8.481, 0.666, 23.208], [3.769, 7.388, 17.79], [2.853, 7.769, 15.954], [0.465, 5.91, 21.456], [8.475, 4.164, 23.223], [0.681, 5.798, 11.547], [5.683, 7.989, 16.746], [5.555, 10.484, 17.183], [8.173, 9.398, 17.382], [9.848, 4.161, 21.748], [3.225, 4.162, 23.218], [0.791, 0.659, 23.267], [10.284, 7.73, 19.663], [3.189, 5.908, 21.26], [2.307, 7.587, 19.307], [8.439, 5.908, 21.262], [6.393, 5.907, 19.354], [8.448, 2.424, 21.262], [0.472, 9.408, 21.448], [1.898, 9.505, 14.195], [3.134, 9.43, 17.932], [1.939, 2.413, 22.84], [8.478, 7.661, 23.213], [0.283, 2.296, 17.69], [6.037, 7.668, 23.277], [3.892, 0.869, 18.105], [9.281, 7.71, 17.816], [10.358, 0.612, 19.646], [7.454, 4.23, 19.092], [4.601, 4.165, 21.747], [7.19, 2.416, 22.844], [5.718, 9.413, 21.455], [2.707, 5.55, 18.004], [5.184, 0.684, 19.67], [8.615, 9.756, 13.435], [5.276, 5.771, 17.688], [10.907, 4.15, 19.755], [4.901, 4.102, 19.651], [0.787, 7.662, 23.272], [1.496, 2.421, 16.066], [6.041, 0.665, 23.27], [9.853, 7.659, 21.744], [6.034, 4.164, 23.276], [6.602, 9.575, 18.587], [4.607, 0.666, 21.743], [3.226, 7.661, 23.215], [7.185, 5.914, 22.847], [5.722, 2.417, 21.454], [6.539, 2.528, 19.396], [5.715, 5.916, 21.461], [1.434, 9.365, 19.436], [3.196, 9.412, 21.259], [1.034, 5.967, 19.159], [1.957, 9.656, 16.117], [10.464, 6.156, 17.59], [1.938, 9.409, 22.84], [6.076, 5.557, 15.13], [8.448, 9.412, 21.26], [1.156, 2.287, 19.433], [0.784, 4.16, 23.274], [9.858, 0.661, 21.742], [7.188, 9.413, 22.842], [2.378, 0.645, 19.49], [7.6, 7.452, 18.918], [1.934, 5.908, 22.844], [0.48, 0.622, 15.633], [4.078, 4.154, 17.564], [5.068, 7.73, 19.492], [8.183, 6.954, 16.181], [3.198, 3.668, 15.716], [3.335, 5.163, 13.535], [8.813, 6.738, 12.471], [6.883, 6.889, 11.867], [10.598, 10.272, 13.304], [6.626, 7.149, 15.626], [7.697, 3.501, 14.531], [7.612, 0.947, 18.793], [0.578, 6.588, 14.107], [9.472, 0.587, 17.53], [10.175, 1.555, 9.506], [9.7, 1.949, 13.494], [0.5, 0.082, 10.929], [6.158, 1.511, 15.689], [5.254, 3.208, 14.412], [3.504, 3.589, 13.769], [4.0, 2.96, 12.174], [1.746, 2.802, 13.896], [2.386, 7.544, 13.68], [5.408, 2.529, 17.592]]}, "run_times": ["melt and quench of 2 cells with the learned potential PET-MAD, 64 runs (166 atoms): 2,154 to 5,784 s each on 4 vCPUs (AMD EPYC, Intel Xeon).", "r²SCAN relaxation, 128 runs (166 atoms): 105 to 1,331 s each on 16 vCPUs (AMD EPYC, Intel Xeon).", "HSE06 single point, 4 runs (166 atoms): 448 to 877 s each on 16 vCPUs (AMD EPYC, Intel Xeon)."]}